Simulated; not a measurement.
{"formula": "La2NiPd4Ga3", "space_group": "P-4m2", "property": "orbital make-up of the electronic states", "method": {"name": "r²SCAN, with Löwdin's projections of the states", "program": "our DFT code", "known_error": "In our tests on 61 crystals, our DFT code and VASP agreed within 0.05 eV on a centre and 1 point on a share nine times in ten, but another choice of orbitals often changes a share by 10 to 60% of itself, and typically moves a centre by 0.1 eV, or by 0.3 for an early metal's d and 0.7 for a metal's p."}, "notes": ["Our DFT code projects the states on free atoms' orbitals, made orthogonal by Löwdin's method, and our own script averages over energy, so counts and shares are approximate.", "A shell's centre is the mean energy of the middle 80% of its filled states, over all its element's atoms, and its marks are the means around their 10% and 90% points. Its count includes its share of the bonds, so a formally empty shell has one too.", "Energies are from the Fermi level, and states are counted down to −12 eV, or −17 for La 5d, Ga 4s and Ga 4p. A shell may have gaps between its marks, so its centre is a mean and needn't be a level. Weight in a distant band can pull a mark far out, and the centre too.", "Densities of states are of both spins, and are converged to about 5%, except beside narrow peaks and in dips. Those at the Fermi level are averaged over about 0.1 eV, so beside a steep edge they take in its tail.", "The rest of the states lies in shells that aren't named, such as most elements' outer s, or in no orbital, as between the atoms. Most metals' empty p shells aren't projected on, so their neighbours' counts and shares take in part of that weight.", "The d shell of La is wide enough to take in part of the neighbours' states, so its weight in the filled states and at the Fermi level can be too high.", "The f shell of La is empty in the free atom, so its count is mixed in from other states, and its weight in the filled states and at the Fermi level depends much on the projection."], "structure": {"cell": {"a": 4.271, "c": 10.45}, "sites": [["La", "2g", 0, 0.5, 0.2382], ["Ni", "1a", 0, 0, 0], ["Pd", "1c", 0.5, 0.5, 0.5], ["Pd", "1d", 0, 0, 0.5], ["Pd", "2g", 0, 0.5, 0.8671], ["Ga", "1b", 0.5, 0.5, 0], ["Ga", "2g", 0, 0.5, 0.627]], "relaxed_in": "r²SCAN", "starting_structure": "a calculated one from the Alexandria database"}, "values": {"filled_shells": {"La 5d": {"electrons_per_atom": 2.0, "centre_eV": -2.49, "lower_mark_eV": -6.3, "upper_mark_eV": -0.3}, "La 4f": {"electrons_per_atom": 0.2, "centre_eV": -1.91, "lower_mark_eV": -4.5, "upper_mark_eV": -0.2}, "Ni 3d": {"electrons_per_atom": 8.9, "centre_eV": -1.19, "lower_mark_eV": -3.0, "upper_mark_eV": -0.5}, "Pd 4d": {"electrons_per_atom": 9.2, "centre_eV": -3.48, "lower_mark_eV": -4.6, "upper_mark_eV": -2.1}, "Ga 4s": {"electrons_per_atom": 1.2, "centre_eV": -6.68, "lower_mark_eV": -7.9, "upper_mark_eV": -1.7}, "Ga 4p": {"electrons_per_atom": 2.1, "centre_eV": -2.75, "lower_mark_eV": -4.8, "upper_mark_eV": -0.4}}, "states_at_the_fermi_level_per_eV_per_atom": 0.68, "mean_states_per_eV_per_atom_in_ranges_from_the_fermi_level": {"−1.5 to 0 eV": 0.93, "−0.3 to 0 eV": 0.72, "0 to 0.3 eV": 0.62, "0 to 1.5 eV": 0.61}, "shares_at_the_fermi_level_percent": {"Ga 4p": 29, "La 5d": 23, "Pd 4d": 20, "Ni 3d": 13, "Ga 4s": 3, "La 4f": 3, "the rest": 9}, "states_at_the_fermi_level_per_eV_per_atom_of_its_element": {"La 5d": 0.77, "La 4f": 0.096, "Ni 3d": 0.89, "Pd 4d": 0.33, "Ga 4s": 0.069, "Ga 4p": 0.66}}, "ground_state": {"method": "r²SCAN", "program": "our DFT code", "energy_above_hull_meV_per_atom": 64, "magnetic_order": "none"}, "notes_on_the_results": {"notes": ["Within 1.5 eV of the Fermi level the density of states, per eV and atom and averaged over about 0.1 eV, is highest (1.33) at −1.10 eV. It stays above half of that from −1.48 to +0.08 eV. Within 1.5 eV of the Fermi level it is lowest (0.49) at +1.45 eV."]}, "run_times": {"this_property": ["Our DFT code, r²SCAN single point with density of states (10 atoms, 256 k-points, 1,575-point k-mesh for the density of states): 38 s on 16 vCPUs (AMD EPYC)."]}}